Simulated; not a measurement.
{"formula": "BaH2", "space_group": "Pnma", "property": "relaxed structure and ground state", "method": {"name": "revPBE+D3", "program": "dft", "in_general": "The crystal is relaxed with density functional theory in a plane-wave PAW code, using revPBE+D3, with spin. That is revPBE, a GGA functional, with the D3(BJ) correction for dispersion forces. DFT starts from a learned potential's guess (PET-MAD or PET-OMat) where that lies near the starting structure, and from the starting structure too where the guess goes far. A few collinear magnetic orders are tried wherever a moment survives, and the relaxation keeps the starting symmetry unless such an order lowers it. All this is at 0 K, for perfectly ordered crystals, without zero-point energy, spin–orbit coupling or a Hubbard U."}, "values": {"volume_Å3_per_atom": 17.93, "density_g_per_cm3": 4.3, "formation_energy_eV_per_atom": -0.567, "band_gap_eV": 2.87, "least_direct_gap_eV": 3.46, "magnetic_order": "none"}, "structure": {"cell": {"a": 6.709, "b": 4.128, "c": 7.768}, "sites": [["Ba", "4c", 0.2401, 0.25, 0.1113], ["H", "4c", 0.3524, 0.25, 0.4279], ["H", "4c", 0.4728, 0.25, 0.8156]], "relaxed_in": "revPBE+D3", "starting_structure": "a measured one from the Crystallography Open Database", "before_relaxation": {"space_group": "Pnma", "cell": {"a": 6.792, "b": 4.168, "c": 7.858}, "sites": [["Ba", "4c", 0.2397, 0.25, 0.1114], ["H", "4c", 0.354, 0.25, 0.4135], ["H", "4c", 0.457, 0.25, 0.826]]}}, "measured": ["Measured at an unlisted temperature: a = 6.792 Å, b = 4.168 Å and c = 7.858 Å (Zeitschrift für Kristallographie 209, 458, 1994; COD 8103886). The relaxed volume is 3.3% smaller. In the measured cell, the relaxed fractional coordinates put every atom but H within 0.01 Å of its measured place, and every H within 0.14 Å. A measured place of H is often rough, above all where it was found with X-rays, which hardly see H and put it too near the atom that it is bonded to."], "notes_on_the_results": {"notes": ["Relaxed BaH₂: space group Pnma, 12 atoms in the primitive cell, 17.93 Å³ per atom, 4.30 g/cm³", "Neighbours: Ba has 9 H at 2.57 to 2.97 Å. H1 has 4 Ba (1 at 2.57, 2 at 2.58 and 1 at 2.62 Å). H2 has 5 Ba (1 at 2.78, 2 at 2.88 and 2 at 2.97 Å). The shortest Ba–Ba distance is 3.99 Å.", "Formation energy: −0.567 eV per atom, from bcc Ba (space group Im-3m) and H₂ molecules.", "Magnetism: no moments survive from a start with parallel spins.", "Band gap (revPBE+D3): 2.87 eV, indirect, from a point near k = (0.27, 0, 0) to a point near k = (0.42, 0.35, 0). The least direct gap is 3.46 eV, at a point near k = (0.42, 0.33, 0). Here k is in the reciprocal axes of the conventional cell."]}, "run_times": {"this_calculation": ["revPBE+D3 single point, 2 runs (12 atoms): 9 s (54 k-points, spin-polarised) and 11 s (200 k-points) on 4 vCPUs (Intel Xeon).", "revPBE+D3 relaxation (12 atoms, 54 k-points, 5 steps): 11 s on 4 vCPUs (Intel Xeon).", "revPBE+D3 single point with band energies, 3 runs (12 atoms, 54 k-points): from 8 s (bands at 41 k-points) to 19 s (bands at 85 k-points) on 4 vCPUs (Intel Xeon), summing to 37 s.", "s-dftd3, D3 dispersion energies at several volumes (12 atoms): 1 s on 4 vCPUs (AMD EPYC).", "Together these used 4.6 vCPU-minutes."]}}